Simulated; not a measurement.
{"formula": "SrCa2I6", "space_group": "C2/m", "property": "Bader charges", "method": {"name": "r²SCAN+rVV10, with Bader's analysis of the density", "program": "our DFT code", "known_error": "In our tests on over 100 crystals, our DFT code's and VASP's mean charges of an element differed by 0.01 e in the median, and by about 0.3 e at most, in perchlorates, where our DFT code's match a calculation with all the electrons."}, "notes": ["A Bader charge is not an oxidation state: in a salt it's usually smaller, and in an alloy it also counts how the atoms share the space.", "Our own script averages the atoms' charges, and gives any maximum of the density on a bond between two like atoms of a non-metal or metalloid to those atoms.", "The values leave out spin–orbit coupling.", "The remaining notes are on the crystal's structure and ground state.", "The gap of a halide in r²SCAN+rVV10 is typically 25 to 35% too narrow, by our tests.", "With spin–orbit coupling a gap in r²SCAN+rVV10 is usually too narrow, so it needn't be nearer the real one than the gap without."], "caution": "The crystal's structure or ground state is in some doubt; see the notes after the results.", "values": {"mean_charges_e": {"Sr": 1.53, "Ca": 1.53, "I": -0.76}, "mean_basin_volumes_Å3": {"Sr": 20.2, "Ca": 14.7, "I": 54.0}}, "structure": {"cell": {"a": 19.175, "b": 4.558, "c": 8.805, "beta": 99.66}, "sites": [["Sr", "2a", 0, 0, 0], ["Ca", "4i", 0.3318, 0, 0.662], ["I", "4i", 0.1726, 0, 0.0934], ["I", "4i", 0.1664, 0, 0.5838], ["I", "4i", 0.4976, 0, 0.7355]], "relaxed_in": "r²SCAN+rVV10", "starting_structure": "a calculated one from the Alexandria database"}, "ground_state": {"method": "r²SCAN+rVV10", "program": "our DFT code", "energy_above_hull_meV_per_atom": 9, "magnetic_order": "none"}, "notes_on_the_results": {"notes": ["The remaining notes are on the crystal's structure and ground state.", "Only estimates put some other structures of this formula higher, so one may still be lower. They rest partly on a stored DFT result in our DFT code's r²SCAN+rVV10, and partly on structures that a learned potential relaxed, and DFT didn't."]}, "run_times": {"this_property": ["Our DFT code, r²SCAN+rVV10 single point with Bader charges (9 atoms, 120 k-points): 13 s on 16 vCPUs (Intel Xeon)."]}}